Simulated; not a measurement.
{"formula": "Cu6GaSn", "space_group": "P-6m2", "property": "Mössbauer parameters", "of": {"nucleus": "119Sn"}, "method": {"name": "r²SCAN", "program": "dft", "known_error": "In our tests its isomer shifts missed 27 measured ones by 0.12 mm/s on average, and its splittings were typically a quarter off, and too large for tin(II)."}, "notes": ["The parameters are for atoms at rest. Velocities are for the γ ray of 23.87 keV. The splitting has the sign of eQVzz, for the excited level's tabulated quadrupole moment Q of −132 mb (Stone, IAEA, INDC(NDS)-0833, 2021).", "The isomer shift is against CaSnO₃ or SnO₂, from the density at the nucleus by a straight line that is fitted to the measured shifts of 27 sites. How well it ranks similar crystals hasn't been tested.", "Spin–orbit coupling is left out, which can move the gradients at and beside Sn. In our tests it moved some heavy elements' by next to nothing, and Bi's in Bi₂Se₃ by over half.", "The remaining notes are on the crystal's structure and ground state.", "r²SCAN puts grey tin, the reference for Sn, about 0.1 eV per atom too far below white tin, the metal (against the real difference in Mehl et al., arXiv:2010.07168). So a metal's formation energy can be about 0.1 eV too high for each Sn atom, as our fit to measured intermetallics also finds, with a wide scatter. That changes its energy above the hull only where elemental Sn is a competing phase."], "caution": "Some of these results are doubtful; see the notes after them.", "structure": {"cell": {"a": 5.352, "c": 4.231}, "sites": [["Cu", "3j", 0.5096, 0.4904, 0], ["Cu", "3k", 0.8321, 0.1679, 0.5], ["Ga", "1a", 0, 0, 0], ["Sn", "1d", "1/3", "2/3", 0.5]], "relaxed_in": "r²SCAN", "starting_structure": "a calculated one from the Alexandria database"}, "values": {"sites": {"Sn": {"isomer_shift_mm_per_s": 1.5, "quadrupole_splitting_mm_per_s": 0.05}}}, "ground_state": {"method": "r²SCAN", "program": "dft", "energy_above_hull_meV_per_atom": 39, "magnetic_order": "none"}, "notes_on_the_results": {"notes": ["At Sn, a coarser mesh of k-points changes the quadrupole splitting by 0.02 mm/s.", "So its gradient, in 10²¹ V/m², isn't given as a value: Vzz = −0.56 along c and η = 0.", "By Löwdin's projections, Sn's valence shell holds 1.51 s and 3.39 p electrons, of which the p orbital along the axis of Vzz holds 1.16 electrons, and the two across it 1.12 each on average. These counts move charge from anions to cations, so they compare only between sites with like neighbours, and to about 0.03 electron. In our tests an imbalance of under 0.2 electron followed the gradient poorly. In a few test crystals an s electron was worth about +3.6 mm/s of shift, and a p electron −0.4."]}, "run_times": {"this_property": ["r²SCAN single point with electric field gradients (8 atoms, 4,275 k-points): 25 s on 16 vCPUs (AMD EPYC).", "r²SCAN single point with electric field gradients (8 atoms, 2,160 k-points): 58 s on 4 vCPUs (AMD EPYC).", "r²SCAN single point (8 atoms, 1,200 k-points): 35 s on 4 vCPUs (AMD EPYC).", "Together these used 13 vCPU-minutes."]}}